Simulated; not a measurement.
{"formula": "ZrO2", "space_group": "P2_1/c", "property": "point defect", "of": {"defect": "P on O's site", "site": ["O", "4e", 0.4313, 0.1674, 0.6551]}, "method": {"name": "HSE06 supercell at one k-point, with the atoms relaxed from where r²SCAN left them after a search in PBEsol, and corrected for its size, with r²SCAN's changes of energy in a larger supercell of 144 atoms", "program": "VASP 6.6.1, with our DFT code for the band gap and the permittivities, and pydefect 0.10.1 for the correction", "known_error": "This sort of defect wasn't checked systematically, but donors' levels deeper than 0.1 eV were 0.3 eV from measured ones on average, and anion vacancies' 0.5 eV; those tests had no larger supercell and no relaxation in the hybrid. This method failed a later check on impurities of many sorts, though it would have passed without the cases in Ge. It missed 11 of 52 measured levels, and we allowed at most a fifth. With each missed one put at a band edge, it was off by 17% of the gap on average, and a guess of mid-gap by 24%. That leaves out 54 more, which it hadn't settled or hadn't been run for. Of the 33 in hosts other than Ge it missed 2, and was off by 9%, against that guess's 24%."}, "notes": ["The remaining notes are on the crystal's structure and ground state.", "The gap in r²SCAN is typically 20 to 30% too narrow, by our tests."], "caution": "Some of these results are doubtful; see the notes after them.", "structure": {"cell": {"a": 5.154, "b": 5.225, "c": 5.332, "beta": 99.41}, "sites": [["Zr", "4e", 0.2239, 0.0422, 0.2903], ["O", "4e", 0.0503, 0.7427, 0.5222], ["O", "4e", 0.4313, 0.1674, 0.6551]], "relaxed_in": "r²SCAN", "starting_structure": "a measured one from the Crystallography Open Database"}, "values": {"host_band_gap_eV": 5.26, "stable_charges": [3, 1, -1], "further_charges_may_be_stable": true, "transition_levels": [{"charges": "+3/+1", "above_valence_band_eV": 3.01, "below_conduction_band_eV": 2.25}, {"charges": "+1/-1", "above_valence_band_eV": 3.52, "below_conduction_band_eV": 1.73}]}, "ground_state": {"method": "r²SCAN", "program": "our DFT code", "energy_above_hull_meV_per_atom": 0, "magnetic_order": "none"}, "notes_on_the_results": {"notes": ["Charges from +3 to −1 were calculated, in a supercell of 72 atoms whose images lie 9.6 Å apart. There, at one mean-value k-point, away from Γ, VASP relaxed 73 defect structures with PBEsol, and then, with r²SCAN, the best at each charge that the defect held. A relaxation stops, often at its first step in the second functional, once it is predicted to gain under 4 meV more in the first or 8 meV in the second, and that gain is counted. One that runs out of steps may have up to 50 meV left. The size correction (after Kumagai and Oba) uses a static permittivity of 17 to 23 by axis. Each of two sites of O had its own search through the charges. The numbers here are for the site O2, on which the defect costs least in r²SCAN, to within 0.05 eV, at a charge of +1.", "VASP then relaxed the perfect cell and five of the defect's structures in HSE06, on the same lattice. The perfect cell's atoms moved by up to 0.01 Å, which gained 0.03 eV, and the defect's structures were given the same moves beforehand. The valence-band top is the perfect cell's highest level, moved by r²SCAN's step from its k-point to the true top. The gap of 5.26 eV is HSE06's by our DFT code on r²SCAN's structure, plus the 0.05 eV by which relaxing widened it at the cell's k-point.", "With r²SCAN, VASP also relaxed the states that are stable or nearly so in a larger supercell, of 144 atoms whose images lie 12.5 Å apart, and corrected them likewise. That changed their energies by +0.08 eV at +3, +0.04 eV at +2, +0.08 eV at +1, +0.03 eV at 0 and +0.02 eV at −1. HSE06 wasn't run in that cell, and its energies at those charges are given the same changes.", "As the Fermi level rises through the gap, the defect's charge goes from +3 to +1, then −1. (+3/+1) lies 3.01 eV above the valence-band top and 2.25 eV below the conduction-band bottom. It takes more than one electron at once (negative U), and there the charge +2 lies 0.42 eV higher. (+1/−1) lies 3.52 eV above the valence-band top and 1.73 eV below the conduction-band bottom. It takes more than one electron at once (negative U), and there the charge 0 lies 0.34 eV higher.", "Counting from the valence-band top, the study from r²SCAN's energies, in HSE06's gap of 5.21 eV on r²SCAN's structure, has (+3/+1) at 2.89 eV; (+1/−1) at 3.38 eV.", "At a charge of −1, it has 4 Zr at 2.42 to 2.83 Å and 7 O at 2.73 to 2.94 Å, where O had 3 Zr at 2.06 to 2.15 Å and 5 O at 2.54 to 2.98 Å, and lies 0.9 Å off the site. At a charge of +1, it has 1 O at 1.74 Å, where O had 3 Zr at 2.06 to 2.15 Å (of which 3 Zr are now 2.49 to 3.32 Å away), and lies 1.4 Å off the site. At a charge of +3, it has 2 O at 1.64 to 1.67 Å, where O had 3 Zr at 2.06 to 2.15 Å (of which 3 Zr are now 2.62 to 2.83 Å away), and lies 1.4 Å off the site.", "The defect's own relaxation in HSE06 gained 0.03 eV at +3, 0.02 eV at +2, 0.02 eV at +1, 0.02 eV at 0 and 0.02 eV at −1.", "The following capture's numbers are only for information, and aren't settled, since one of its two states isn't counted as stable. At a charge of −1 the defect can capture a hole from the valence-band top, which frees 3.18 eV. The atoms then move, by 2.0 amu^½ Å in mass-weighted distance, and give 0.91 eV to phonons, so the emission peaks at 2.28 eV. Of that relaxation, 0.31 eV is the correction for the cell's size, mostly for the ions' polarisation beyond it. The motion and its forces are only those within the cell. By the forces that set off that motion, the phonons' mean energy is 58 meV, and so the Huang–Rhys factor is 16. That makes the band 0.54 eV wide at half its height in the cold, and 0.60 eV at 300 K. The two states' parabolas cross 1.4 eV up, which is the classical barrier to capture without light. Any error in HSE06's gap passes into these energies. This capture is at the level (0/−1), 3.18 eV above the valence-band top and 2.07 eV below the conduction-band bottom. That isn't among the levels above, since the state at a charge of 0 misses being stable by 0.34 eV where it comes nearest. In that state, with one unpaired electron and 49% of the atoms' spin on one P, it has 4 Zr at 2.45 to 2.81 Å and 6 O at 2.61 to 2.93 Å, where O had 3 Zr at 2.06 to 2.15 Å and 2 O at 2.54 to 2.80 Å, and lies 1.0 Å off the site.", "The levels on the other site are only for information, and are from r²SCAN's energies in the first supercell, counted from HSE06's valence-band top. On O1 it costs 0.01 eV less in mid-gap, and has (+3/−1) at 3.29 eV.", "No charge more positive than +3 was calculated, though it may reach one, so a level may be missing. Only the nearest neighbours are listed, so longer bonds may be left out. An element's sites are numbered in the order in which the structure lists them.", "HSE06 often makes so wide a gap too narrow, by a few tenths of an eV or, in the widest, by over 2 eV, so levels may lie further from one edge or both than is given, and one just inside the true gap may be missed.", "The functionals r²SCAN, HSE06 and DD-RSH-CAM agree that this defect can turn positive (a donor level) or negative (an acceptor level), and that it is stable at a charge of +3, +1 and −1. A level counts here however deep it is, and needn't dope the crystal. Further charges may be stable in each. Of the levels that can be compared, (+3/+1) differs most: r²SCAN, HSE06 and DD-RSH-CAM put it 55%, 57% and 59% of the way up their gaps, and differ by 4% of the gap. These results aren't independent: each hybrid starts from r²SCAN's structures and spins and tries no other charge, and r²SCAN takes HSE06's band edges."]}, "run_times": {"this_property": ["Our DFT code, r²SCAN single point (12 atoms, 72 k-points): 8 s on 4 vCPUs (AMD EPYC).", "Our DFT code, HSE06 single point with band energies (12 atoms, 40 k-points, bands at 5 k-points): 29 s on 16 vCPUs (AMD EPYC).", "Our DFT code, r²SCAN single point with band energies (12 atoms, 126 k-points, bands at 4 k-points): 7 s on 4 vCPUs (AMD EPYC).", "Our DFT code, r²SCAN DFPT Γ-point phonons, permittivity and Born charges with their ground state (12 atoms, 72 k-points, further k-points of its own for the field's response): 28 s on 16 vCPUs (Intel Xeon).", "pydefect, finite-size charge corrections, 86 runs: 2 to 5 s each on 4 vCPUs (AMD EPYC), summing to 3.5 min.", "Its runs, timed or not, include those on the perfect crystal, and the semilocal search for the defect's structures."]}}